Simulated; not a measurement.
{"formula": "BaSm2Ti4O12", "space_group": "Pm", "property": "the electronic and static permittivities, Born charges and optical vibrations at Γ", "method": {"name": "the dielectric response, starting from the crystal as relaxed in r²SCAN+D3", "program": "our DFT code", "in_general": "Perturbation theory gives the electronic permittivity and, except in most magnets, the Born charges. Where it can't take the ground state's functional, another stands in. Harmonic vibrations give the ions' part. Against measurements, r²SCAN's electronic permittivity was typically 5% off (HSE06's 2%), at worst 31% high or 66% low, and the top frequency 3%. Across 120 crystals, r²SCAN's static permittivity was typically 4% off below 20, and 21% above. Our DFT code gives the electrons' response and force constants. A repeat uses VASP. Our own scripts take slopes where runs give only forces or Berry phases, impose symmetry and sum rules, find the modes, and apply Gonze and Lee's formulas.", "caveats": ["The real crystal is orthorhombic, with some Ba and some vacancies on the Sm sites at random. This is an ordered model of it.", "Our PAW files hold the 4f electrons of Sm in the core, as those of a trivalent ion, so its 4f moments and levels are left out unless a method treats that shell by name."]}, "structure": {"cell": {"a": 12.154, "b": 7.599, "c": 22.363, "beta": 90.37}, "sites": [["Ba", "1a", 0.0013, 0, -0.0014], ["Ba", "1a", 0.1047, 0, 0.2678], ["Ba", "1a", 0.2983, 0, 0.6433], ["Ba", "1a", 0.6163, 0, 0.152], ["Ba", "1a", 0.8016, 0, 0.759], ["Ba", "1b", 0.1162, 0.5, 0.2546], ["Ba", "1b", 0.3024, 0.5, 0.6327], ["Ba", "1b", 0.6007, 0.5, 0.1367], ["Ba", "1b", 0.7975, 0.5, 0.7487], ["Sm", "1a", 0.1153, 0, 0.8243], ["Sm", "1a", 0.2025, 0, 0.4538], ["Sm", "1a", 0.3012, 0, 0.073], ["Sm", "1a", 0.401, 0, 0.9053], ["Sm", "1a", 0.5127, 0, 0.4046], ["Sm", "1a", 0.6012, 0, 0.57], ["Sm", "1a", 0.7093, 0, 0.9561], ["Sm", "1a", 0.7874, 0, 0.3225], ["Sm", "1a", 0.9, 0, 0.4987], ["Sm", "1b", 0.012, 0.5, 0.9946], ["Sm", "1b", 0.1016, 0.5, 0.8254], ["Sm", "1b", 0.2095, 0.5, 0.4409], ["Sm", "1b", 0.2888, 0.5, 0.0758], ["Sm", "1b", 0.4075, 0.5, 0.8949], ["Sm", "1b", 0.6123, 0.5, 0.5726], ["Sm", "1b", 0.7069, 0.5, 0.9425], ["Sm", "1b", 0.7966, 0.5, 0.3257], ["Sm", "1b", 0.8968, 0.5, 0.4899], ["Ti", "2c", 0.0016, 0.2494, 0.3846], ["Ti", "2c", 0.0418, 0.2495, 0.7082], ["Ti", "2c", 0.0849, 0.251, 0.1169], ["Ti", "2c", 0.1034, 0.2549, 0.5542], ["Ti", "2c", 0.2062, 0.2496, 0.9459], ["Ti", "2c", 0.3089, 0.2489, 0.343], ["Ti", "2c", 0.3192, 0.2461, 0.7832], ["Ti", "2c", 0.3626, 0.2485, 0.1899], ["Ti", "2c", 0.4041, 0.2559, 0.511], ["Ti", "2c", 0.5052, 0.2518, 0.0125], ["Ti", "2c", 0.5421, 0.2494, 0.6868], ["Ti", "2c", 0.5815, 0.2541, 0.2877], ["Ti", "2c", 0.604, 0.2436, 0.8408], ["Ti", "2c", 0.6943, 0.2604, 0.4487], ["Ti", "2c", 0.8038, 0.2559, 0.0591], ["Ti", "2c", 0.8192, 0.2539, 0.6107], ["Ti", "2c", 0.863, 0.2525, 0.2124], ["Ti", "2c", 0.9029, 0.2501, 0.8812], ["O", "1a", 0.03, 0, 0.4], ["O", "1a", 0.0418, 0, 0.7274], ["O", "1a", 0.1024, 0, 0.0981], ["O", "1a", 0.0764, 0, 0.5392], ["O", "1a", 0.2296, 0, 0.9693], ["O", "1a", 0.2689, 0, 0.3504], ["O", "1a", 0.2953, 0, 0.7712], ["O", "1a", 0.3896, 0, 0.1688], ["O", "1a", 0.4363, 0, 0.5018], ["O", "1a", 0.4627, 0, 1.0066], ["O", "1a", 0.5174, 0, 0.6729], ["O", "1a", 0.6127, 0, 0.2746], ["O", "1a", 0.6394, 0, 0.8441], ["O", "1a", 0.6826, 0, 0.4711], ["O", "1a", 0.8148, 0, 0.0522], ["O", "1a", 0.8037, 0, 0.5882], ["O", "1a", 0.8578, 0, 0.2227], ["O", "1a", 0.873, 0, 0.8884], ["O", "1b", 0.0203, 0.5, 0.7229], ["O", "1b", 0.1127, 0.5, 0.1235], ["O", "1b", 0.134, 0.5, 0.5533], ["O", "1b", 0.1912, 0.5, 0.9236], ["O", "1b", 0.3135, 0.5, 0.3475], ["O", "1b", 0.3054, 0.5, 0.8072], ["O", "1b", 0.3587, 0.5, 0.1744], ["O", "1b", 0.3659, 0.5, 0.5104], ["O", "1b", 0.5355, 0.5, -0.004], ["O", "1b", 0.5437, 0.5, 0.6702], ["O", "1b", 0.5997, 0.5, 0.3032], ["O", "1b", 0.5812, 0.5, 0.8561], ["O", "1b", 0.7302, 0.5, 0.427], ["O", "1b", 0.7682, 0.5, 0.0483], ["O", "1b", 0.793, 0.5, 0.6236], ["O", "1b", 0.892, 0.5, 0.2299], ["O", "1b", 0.9384, 0.5, 0.8953], ["O", "1b", 0.9605, 0.5, 0.3894], ["O", "2c", 0.0201, 0.2305, 0.1891], ["O", "2c", 0.0557, 0.218, 0.9152], ["O", "2c", 0.0748, 0.2862, 0.468], ["O", "2c", 0.1243, 0.2443, 0.6415], ["O", "2c", 0.1433, 0.2931, 0.3559], ["O", "2c", 0.1577, 0.3035, 0.0246], ["O", "2c", 0.1624, 0.2688, 0.7655], ["O", "2c", 0.2435, 0.2345, 0.1319], ["O", "2c", 0.2527, 0.187, 0.8677], ["O", "2c", 0.255, 0.1978, 0.5408], ["O", "2c", 0.2784, 0.24, 0.2553], ["O", "2c", 0.3237, 0.2345, 0.4303], ["O", "2c", 0.3618, 0.2886, 0.9657], ["O", "2c", 0.3874, 0.2737, 0.7109], ["O", "2c", 0.4366, 0.2781, 0.084], ["O", "2c", 0.4478, 0.2244, 0.8337], ["O", "2c", 0.4562, 0.2016, 0.3323], ["O", "2c", 0.4656, 0.2579, 0.5873], ["O", "2c", 0.5159, 0.2702, 0.212], ["O", "2c", 0.5475, 0.2869, 0.4743], ["O", "2c", 0.5783, 0.2151, 0.9284], ["O", "2c", 0.6251, 0.2521, 0.755], ["O", "2c", 0.6468, 0.2046, 0.0418], ["O", "2c", 0.6594, 0.1937, 0.3696], ["O", "2c", 0.6631, 0.2284, 0.6328], ["O", "2c", 0.7405, 0.2697, 0.2637], ["O", "2c", 0.745, 0.3098, 0.5282], ["O", "2c", 0.7572, 0.3047, 0.8561], ["O", "2c", 0.7803, 0.2637, 0.1436], ["O", "2c", 0.832, 0.2643, 0.9686], ["O", "2c", 0.8577, 0.214, 0.4296], ["O", "2c", 0.8884, 0.2277, 0.6839], ["O", "2c", 0.9335, 0.2247, 0.3112], ["O", "2c", 0.9443, 0.2765, 0.5615], ["O", "2c", 0.9585, 0.2908, 0.0669], ["O", "2c", 0.9605, 0.2469, 0.8063]], "relaxed_in": "r²SCAN+D3", "starting_structure": "a guess, made by putting Sm into the structure of BaNd2Ti4O12 from the Crystallography Open Database"}, "values": {"electronic_permittivity": null, "static_permittivity": null, "refractive_index": null, "birefringence": null, "lowest_optical_vibration_at_Γ_in_cm⁻¹": null, "highest_vibration_at_Γ_without_the_longitudinal_shift_in_cm⁻¹": null, "highest_vibration_at_Γ_with_the_longitudinal_shift_in_cm⁻¹": null}, "notes_on_the_results": {"notes": ["Permittivity: no result. This cell's response would need more memory than we allow."]}, "run_times": {"this_calculation": ["Our DFT code, r²SCAN+D3 DFPT Γ-point phonons, permittivity and Born charges with their ground state, out of memory (171 atoms, 8 k-points): 90 s on 16 vCPUs (AMD EPYC)."]}}